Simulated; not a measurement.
{"formula": "Mo4Zn5", "space_group": "I4/mmm", "property": "electric field gradients and quadrupole couplings", "method": {"name": "r²SCAN", "program": "dft", "known_error": "In our tests on 74 crystals, 83 quadrupole couplings of various elements lay typically 10% from the measured ones, and within 25% four times in five, though small ones can be far off."}, "notes": ["The gradients are for atoms at rest. Vzz is the tensor's principal value of largest size. A coupling is the size of eQVzz/h, for the isotope's tabulated quadrupole moment Q (Stone, IAEA, INDC(NDS)-0833, 2021). A site's number counts its element's sites in the structure's order."], "caution": "Some of these results are doubtful; see the notes after them.", "values": {"sites": {"Mo": {"Vzz_1e21_V_per_m2": 3.05, "asymmetry": 0.88, "isotope": "95Mo", "quadrupole_coupling_size_MHz": 1.62, "highest_NQR_line_MHz": 0.438}, "Zn1": {"Vzz_1e21_V_per_m2": 6.47, "asymmetry": 0.0, "Vzz_axis": "along c", "isotope": "67Zn", "quadrupole_coupling_size_MHz": 19.1, "highest_NQR_line_MHz": 5.72}, "Zn2": {"Vzz_1e21_V_per_m2": -3.39, "asymmetry": 0.86, "Vzz_axis": "at right angles to c", "isotope": "67Zn", "quadrupole_coupling_size_MHz": 10.0, "highest_NQR_line_MHz": 2.71}}}, "structure": {"cell": {"a": 8.916, "c": 3.313}, "sites": [["Mo", "8i", 0.3317, 0, 0], ["Zn", "2a", 0, 0, 0], ["Zn", "8h", 0.3309, 0.3309, 0]], "relaxed_in": "r²SCAN", "starting_structure": "a calculated one from the Open Quantum Materials Database"}, "ground_state": {"method": "r²SCAN", "program": "dft", "energy_above_hull_meV_per_atom": 99, "magnetic_order": "none"}, "notes_on_the_results": {"notes": ["At Mo, a coarser mesh of k-points may change the gradient by up to a quarter, or by 0.04 × 10²¹ V/m² where it is small.", "Where the asymmetry is near 1, Vzz's sign and axis say little."]}, "run_times": {"this_property": ["r²SCAN single point with electric field gradients (9 atoms, 3,000 k-points): 26 s on 16 vCPUs (Intel Xeon).", "r²SCAN single point with electric field gradients (9 atoms, 1,440 k-points): 23 s on 4 vCPUs (AMD EPYC).", "Together these used 8.5 vCPU-minutes."]}}